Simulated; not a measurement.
{"formula": "La2S3", "space_group": "Pnma", "property": "relaxed structure and ground state", "method": {"name": "HSEsol", "program": "dft", "in_general": "The crystal is relaxed with density functional theory in a plane-wave PAW code, using HSEsol, a hybrid of PBEsol with a quarter of exact exchange at short range, with spin. DFT starts from a learned potential's guess (PET-MAD or PET-OMat) where that lies near the starting structure, and from the starting structure too where the guess goes far. A few collinear magnetic orders are tried wherever a moment survives, and the relaxation keeps the starting symmetry unless such an order lowers it. All this is at 0 K, for perfectly ordered crystals, without zero-point energy, spin–orbit coupling, a Hubbard U or long-range dispersion forces. Here r²SCAN relaxes each crystal first and searches its magnetic orders. HSEsol then relaxes it again on a coarser k-mesh, and its energy is corrected to the usual mesh by the change that r²SCAN shows between the two. In HSE06, where we tested it, that leaves an error of about 2 meV per atom in an insulator, and up to 20 in a metal. Where both functionals give a crystal no moments and a gap of over 0.15 eV, and r²SCAN shows that the coarser mesh displaces its structure, that is corrected in the same way.", "caveats": ["HSEsol keeps HSE06's screening length, which HSE06's authors chose partly by its agreement with 13 solids' measured band gaps, and this crystal may have been among them."]}, "structure": {"cell": {"a": 7.514, "b": 4.118, "c": 15.709}, "sites": [["La", "4c", 0.1457, 0.25, 0.2045], ["La", "4c", 0.2643, 0.25, 0.9557], ["S", "4c", 0.0094, 0.25, 0.3899], ["S", "4c", 0.1447, 0.25, 0.7804], ["S", "4c", 0.3716, 0.25, 0.5671]], "relaxed_in": "HSEsol", "starting_structure": "a measured one from the Crystallography Open Database", "before_relaxation": {"space_group": "Pnma", "cell": {"a": 7.66, "b": 4.22, "c": 15.95}, "sites": [["La", "4c", 0.146, 0.25, 0.204], ["La", "4c", 0.265, 0.25, 0.955], ["S", "4c", 0.009, 0.25, 0.391], ["S", "4c", 0.144, 0.25, 0.779], ["S", "4c", 0.371, 0.25, 0.566]]}}, "values": {"volume_Å3_per_atom": 24.31, "density_g_per_cm3": 5.11, "formation_energy_eV_per_atom": -2.471, "band_gap_eV": 1.57, "least_direct_gap_eV": 1.57, "magnetic_order": "none"}, "measured": ["Measured at an unlisted temperature: a = 7.660 Å, b = 4.220 Å and c = 15.950 Å (Materials Research Bulletin 4, 227, 1969; COD 1527122). The relaxed volume is 5.7% smaller. In the measured cell, the relaxed fractional coordinates put every atom within 0.03 Å of its measured place."], "notes_on_the_results": {"notes": ["Relaxed La₂S₃: space group Pnma, 20 atoms in the primitive cell, 24.31 Å³ per atom, 5.11 g/cm³", "Neighbours: La1 has 8 S at 2.85 to 3.11 Å. La2 has 7 S at 2.86 to 3.05 Å. S1 has 5 La at 2.86 to 3.11 Å. S2 has 5 La (2 at 2.85, 1 at 2.90 and 2 at 3.01 Å). S3 has 5 La (2 at 2.89, 1 at 2.97 and 2 at 2.99 Å).", "Formation energy: −2.471 eV per atom, from double hcp La (space group P6_3/mmc) and orthorhombic S₈ (space group Fddd).", "Magnetism: no moments.", "r²SCAN had relaxed the crystal to 25.27 Å³ per atom.", "Band gap (HSEsol): 1.57 eV, direct, at Γ. On this structure r²SCAN's gap is 1.26 eV, and direct."]}, "run_times": {"this_calculation": ["r²SCAN single point, 3 runs (20 atoms): from 17 s (18 k-points) to 58 s (16 k-points, spin-polarised) on 4 vCPUs (AMD EPYC), summing to 95 s.", "r²SCAN single point (20 atoms, 96 k-points): 10 s on 16 vCPUs (AMD EPYC).", "r²SCAN relaxation (20 atoms, 16 k-points, 5 steps): 24 s on 4 vCPUs (AMD EPYC).", "HSEsol relaxation (20 atoms, 18 k-points, 7 steps): 7.4 min on 16 vCPUs (AMD EPYC).", "r²SCAN single point with band energies (20 atoms, 24 k-points, bands at 44 k-points): 18 s on 16 vCPUs (Intel Xeon).", "r²SCAN single point with band energies (20 atoms, 24 k-points, bands at 4 k-points): 20 s on 4 vCPUs (AMD EPYC).", "HSEsol single point (20 atoms, 32 k-points): 79 s on 32 vCPUs (AMD EPYC).", "Together these used 3.0 vCPU-hours."]}}